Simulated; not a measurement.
{"formula": "MnIn2IO8", "space_group": "Cmmm", "property": "band gap", "method": {"name": "HSE06, without phonons or spin–orbit coupling, but for the values that name the coupling", "program": "dft", "known_error": "In our tests on 44 magnetic insulators of 3d metals, HSE06 missed the measured gap, mostly an edge of absorption, by 0.7 eV on average, and was usually too wide."}, "notes": ["Whether the gap is direct is judged in the zone of the magnetic cell, which is twice as large as the crystal's primitive cell and folds its bands.", "That is with the moments along c, and is only an estimate, since a magnet's band edges may be other states in the two methods.", "The remaining notes are on the crystal's structure and ground state.", "r²SCAN can choose the wrong magnetic order, or give one to a crystal that really has none."], "structure": {"cell": {"a": 6.497, "b": 6.893, "c": 6.415}, "sites": [["Mn", "2a", 0, 0, 0], ["In", "4l", 0, 0.5, 0.2435], ["I", "2d", 0, 0, 0.5], ["O", "4g", 0.2859, 0, 0], ["O", "4h", 0.2894, 0, 0.5], ["O", "8n", 0, 0.1802, 0.2784]], "relaxed_in": "r²SCAN", "starting_structure": "a calculated one from the Alexandria database"}, "values": {"band_gap_eV": 2.45, "gap_type": "indirect", "least_direct_gap_eV": 2.61, "band_gap_with_spin_orbit_eV": 2.46}, "ground_state": {"method": "r²SCAN", "program": "dft", "energy_above_hull_meV_per_atom": 80, "band_gap_eV": 0.9, "band_gap_with_spin_orbit_eV": 0.9, "magnetic_order": "antiferromagnetic"}, "notes_on_the_results": {"notes": ["The gap with spin–orbit coupling is HSE06's, plus the 0.01 eV that the coupling adds to the gap in r²SCAN on this structure."]}, "run_times": {"this_property": ["HSE06 single point with band energies (24 atoms, 30 k-points, bands at 4 k-points, spin-polarised): 1.8 min on 16 vCPUs (Intel Xeon)."]}}